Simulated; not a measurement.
{"step": "CH2CH* + O* → CH2C* + OH*", "face": "Pt(111)", "about": "Part of a network of reactions for the thermal atomic layer deposition of Pt on itself. The slab was cut from the crystal at rev-vdW-DF2's lattice (a = 3.954 Å), and is 6.8 Å thick, with its lowest 50% of atoms held. In rev-vdW-DF2's tests of this slab with Cl, CO and an adatom, a finer k-mesh than the energies' moved an energy of adsorption by up to 0.02 eV (1.5%), a wider cell (where the site was the same) by 0.03 eV (1.7%), and more held layers by 0.04 eV (2.7%), where the percentages are of those energies' mean size.", "method": "Plane-wave PAW DFT in our DFT code. rev-vdW-DF2 made the structures and vibrations, from starts that learned potentials proposed, and r²SCAN+rVV10, optB88-vdW and RPBE are single points on those structures. optB88-vdW is close kin to rev-vdW-DF2, so their agreement shows little, and RPBE has no dispersion, so it binds large fragments too weakly. A star marks what is adsorbed. Each fragment is alone in its cell on a clean face, where a film that grows is crowded and rough. Energies are electronic, with no zero-point energy unless they say so. The slab is Pt76, with its lowest 38 atoms held, in a cell of 1.29 nm² by 22.5 Å, with a dipole correction. Its k-mesh is 2×2 shifted for structures and 3×3 shifted for energies, which are extrapolated from a Gaussian smearing of 0.2 eV. Each energy had a search for lower electronic states. rev-vdW-DF2's also tested for a magnet, and the other methods have spin only where it found one. Wavenumbers are with the slab held still, so by the reduced mass the stretch of a bond to one of its atoms is too low, by up to about half where that atom is much the lighter. Reactants and products are each at their lowest found, and apart, from runs that aren't among those timed here. Atoms count as bonded within 1.22 times the sum of their covalent radii plus 0.1 Å, and hollows of different stacking aren't told apart.", "search": "The learned potential PET-MAD began 18 scans and 40 guesses with the bonds half made, and refined the lowest, which it also tried at 24 other places. Another learned potential climbed from 32 copies of the lowest tops. DFT tried 3 of the lowest paths, and a lower one may exist. Moves between sites and conformers are taken to be faster than the step. One calculator jumped between all these structures, which is the likely cause of any warning on its trajectory's energy.", "known_errors": ["Against 15 barriers of small molecules on Ru, Rh, Ir and NiAl, derived from measurements (three are those of functionals that match molecular beams, one of them RPBE), the mean absolute error was 0.41 eV (46% of the mean size) in rev-vdW-DF2, 0.50 (55%) in r²SCAN+rVV10, 0.35 (39%) in optB88-vdW and 0.16 (18%) in RPBE. On average rev-vdW-DF2 put the 7 from the gas 0.56 eV (77%) too low, the 5 splittings on the surface 0.29 eV (31%) too low and the 3 recombinations 0.28 eV (22%) too high. In rev-vdW-DF2, 29 differences between them of over 0.2 eV (0.87 on average) were 58% off, and 86% had the right sign. So rev-vdW-DF2 missed our pass mark (0.2 eV and 25%, with differences under 50% off and 85% right in sign). RPBE met it. Trends between faces are barely tested. No measured case had a halogen, a precursor or a large ligand, or was on Mo or a silicide.", "A random 162 steps were searched again on PET-MAD alone, about three times as hard and from another seed. In rev-vdW-DF2 its top was over 0.1 eV lower (about 14% of a typical barrier) in 24, and that much higher in 11. Only 10 of the lower ones were converged saddles that lead to the products, and those were at most 0.5 eV lower.", "As a test of the program alone, VASP made r²SCAN+rVV10 single points on the same structures for 1099 steps of smaller fragments without spin. Its barriers differed from our DFT code's by a mean 0.004 eV (0.6% of their mean size), and by at most 0.03."], "outcome": "The top is a saddle that was converged on DFT's forces, with a negative curvature along its mode. DFT relaxations from its two sides gave the structures before and after it. Those could stop at 0.05 eV/Å, so either may be a shelf and no true minimum.", "top_above_the_reactants_eV": {"rev-vdW-DF2": 1.37, "r²SCAN+rVV10": 1.49, "optB88-vdW": 1.41, "RPBE": 1.38, "range": "0.12 eV, 8% of their mean size (0.12 eV without RPBE)"}, "reaction_energy_eV": {"rev-vdW-DF2": -0.21, "r²SCAN+rVV10": -0.27, "optB88-vdW": -0.16, "RPBE": -0.25, "range": "0.11 eV, 49% of their mean size (0.11 eV without RPBE)", "signs": "agree"}, "rates": {"about": "By transition-state theory, at kT/h over the highest in free energy of the top and the two sides, with no tunnelling, diffusion or count of equivalent paths. Where two fragments meet, a constant is per site, and is to be multiplied by both coverages. The adsorbate's atoms vibrate harmonically on a rigid slab, with imaginary modes and those under 50 cm⁻¹ raised to that, which understates the entropy of what is loosely bound.", "°C": [200, 300, 400], "forward": {"rev-vdW-DF2_zero_point_change_to_the_top_eV": -0.15, "rev-vdW-DF2_prefactor_over_the_top_at_300_°C_per_s": "1.7e+13", "log10_rate_constant_per_s": {"rev-vdW-DF2": [0.2, 2.6, 4.2], "r²SCAN+rVV10": [-1.1, 1.5, 3.3], "optB88-vdW": [-0.2, 2.2, 3.9], "RPBE": [0.2, 2.5, 4.2], "range": [1.3, 1.1, 0.9], "range_without_RPBE": [1.3, 1.1, 0.9]}}, "backward": {"rev-vdW-DF2_zero_point_change_to_the_top_eV": -0.16, "rev-vdW-DF2_prefactor_over_the_top_at_300_°C_per_s": "6.6e+12", "log10_rate_constant_per_s": {"rev-vdW-DF2": [-2.3, 0.4, 2.3], "r²SCAN+rVV10": [-4.2, -1.2, 0.9], "optB88-vdW": [-2.2, 0.4, 2.3], "RPBE": [-2.8, 0.0, 1.9], "range": [2.0, 1.6, 1.4], "range_without_RPBE": [2.0, 1.6, 1.4]}}}, "in_rev-vdW-DF2": {"apart": {"CH2CH*": "C to 2 Pt; C to 1 Pt", "O*": "O to 3 Pt", "CH2C*": "C to 3 Pt; C to 1 Pt", "OH*": "O to 2 Pt"}, "along_the_path": {"before": {"eV_against_the_top_on_the_structures_mesh": -1.14, "parting_C1–H2_Å": 1.1, "forming_H2–O6_Å": 2.41, "bonded": "C to 2 Pt; C to 1 Pt; O to 3 Pt"}, "top": {"eV_against_the_top_on_the_structures_mesh": 0.0, "parting_C1–H2_Å": 1.37, "forming_H2–O6_Å": 1.32, "bonded": "C to 2 Pt; C to 1 Pt; O to 2 Pt"}, "after": {"eV_against_the_top_on_the_structures_mesh": -1.44, "parting_C1–H2_Å": 2.87, "forming_H2–O6_Å": 0.98, "bonded": "C to 3 Pt; C to 1 Pt; O to 2 Pt"}}, "at_the_top": {"bonds_to_the_slab_Å": {"C1–Pt(s)": [2.03, 2.06], "C3–Pt(s)": [2.15], "O6–Pt(s)": [2.01, 2.13]}, "own_bonds_Å": {"C1–H2": 1.37, "C1–C3": 1.44, "C3–H4": 1.1, "C3–H5": 1.1}, "bader_charge_e": -0.61, "bader_charges_e": {"C1": -0.31, "H2": 0.39, "C3": -0.06, "H4": 0.07, "H5": 0.07, "O6": -0.77}, "work_function_eV": {"clean": 5.95, "with_it": 5.67}, "d_band_centre_of_the_bonded_atoms_when_clean_eV": -2.18, "largest_move_of_a_slab_atom_Å": 0.23, "wavenumbers_cm-1": "1627i 161 214 287 358 414 433 474 493 696 953 965 1021 1148 1283 1392 2967 3039", "structure_Å": "C1 0.00 0.00 1.45; H2 1.20 -0.59 1.74; C3 -0.82 0.98 2.10; H4 -0.31 1.78 2.65; H5 -1.73 0.63 2.61; O6 2.30 -1.27 1.47; Pt(s) -0.93 -1.23 0.13; Pt(s) 1.20 0.72 -0.07; Pt(s) -1.41 1.71 0.16; Pt(s) 1.60 -2.48 0.02; Pt(s) 3.81 -0.62 0.11"}}, "run_times": ["a search for a fragment's poses with the learned potential PET-MAD (81 atoms): 205 s on 16 vCPUs (Intel Xeon).", "a search for a step's saddles with the learned potential PET-MAD (82 atoms): 1,706 s on 16 vCPUs (AMD EPYC).", "rev-vdW-DF2 search for a saddle and its ends in our DFT code, with the learned potential PET-MAD choosing the steps, 2 runs (82 atoms): 745 to 760 s each on 16 vCPUs (AMD EPYC, Intel Xeon).", "rev-vdW-DF2 relaxation of a slab in our DFT code (76 atoms): 85 s on 16 vCPUs (Intel Xeon).", "rev-vdW-DF2 single point on a slab in our DFT code, with a search for lower electronic states, 3 runs (76 to 82 atoms): 46 to 568 s each on 16 vCPUs (AMD EPYC, Intel Xeon).", "r²SCAN+rVV10 single point on a slab in our DFT code, with a search for lower electronic states, 2 runs (76 to 82 atoms): 208 to 551 s each on 16 vCPUs (AMD EPYC, Intel Xeon).", "optB88-vdW single point on a slab in our DFT code, with a search for lower electronic states, 2 runs (76 to 82 atoms): 71 to 77 s each on 16 vCPUs (AMD EPYC).", "RPBE single point on a slab in our DFT code, with a search for lower electronic states, 2 runs (76 to 82 atoms): 78 to 133 s each on 16 vCPUs (AMD EPYC, Intel Xeon).", "searches for saddles and their ends with a learned potential, and not DFT (82 atoms): 10 s on one shared H100.", "rev-vdW-DF2 force constants of an adsorbate by finite differences in our DFT code (82 atoms): 2,784 s on 16 vCPUs (Intel Xeon)."]}